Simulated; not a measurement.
{"formula": "TlLaGeSe4", "space_group": "Pbca", "property": "point defect", "of": {"defect": "Zr on La's site"}, "method": {"name": "r²SCAN+rVV10 supercell at one k-point, searched from several starting structures in PBEsol, corrected for its size, and set against HSE06's band edges", "program": "VASP 6.6.1, with our DFT code for the band edges and the permittivity, and pydefect 0.10.1 for the correction"}, "notes": ["Charges from +1 to −1 were calculated, in a supercell of 112 atoms whose images lie 13.6 Å apart. There, at one mean-value k-point, away from Γ, VASP relaxed twelve defect structures with PBEsol, and then, with r²SCAN+rVV10, the best at each charge that the defect held. A relaxation stops, often at its first step in the second functional, once it is predicted to gain under 4 meV more in the first or 8 meV in the second, and that gain is counted. One that runs out of steps may have up to 50 meV left. The size correction (after Kumagai and Oba) uses a static permittivity taken as 14.4 to 19.1 by axis. In our DFT code's perturbation theory with r²SCAN a polar vibration is too near zero in frequency to fix the permittivity, and that vibration is taken as real and very soft.", "Where Zr has a partly filled d or f shell, its levels are less sure, since r²SCAN misplaces such a shell.", "The remaining notes are on the crystal's structure and ground state.", "The gap in r²SCAN+rVV10 is typically 20 to 30% too narrow, by our tests.", "With spin–orbit coupling a gap in r²SCAN+rVV10 is usually too narrow, so it needn't be nearer the real one than the gap without."], "caution": "Some of these results are doubtful; see the notes after them.", "values": {"host_band_gap_eV": 1.99, "stable_charges": [1, 0, -1], "transition_levels": [{"charges": "+1/0", "above_valence_band_eV": 1.44, "below_conduction_band_eV": 0.55}, {"charges": "0/-1", "above_valence_band_eV": 1.55, "below_conduction_band_eV": 0.44}], "formation_energy_with_fermi_level_at_valence_band_top_eV": {"+1": -0.11, "0": 1.33, "-1": 2.88}, "formation_energy_with_fermi_level_in_mid_gap_eV": 0.89, "growth_for_these_energies": {"favours_the_defect": "most", "chemical_potentials_from_elements_at_0_K_eV": {"Zr": -3.6, "La": -5.25}, "in_equilibrium_with": ["solid ZrSe₂ from the Materials Project", "solid TlGeSe₂ from OQMD"]}, "unpaired_electrons": {"+1": 0, "0": 1, "-1": 0}, "capture_of_a_carrier": {"charge_before": 0, "captures": "hole", "zero_phonon_line_eV": 1.44, "relaxation_energy_eV": 0.2, "mean_phonon_energy_meV": 19, "huang_rhys_factor": 10.9, "classical_barrier_to_nonradiative_capture_eV": 1.9, "emission_peak_if_radiative_eV": 1.24, "emission_width_at_300_K_eV": 0.25}}, "structure": {"cell": {"a": 7.132, "b": 19.116, "c": 11.54}, "sites": [["Tl", "8c", 0.1695, 0.1969, 0.2476], ["La", "8c", 0.2277, 0.0664, 0.8935], ["Ge", "8c", 0.2158, 0.1134, 0.5564], ["Se", "8c", 0.0331, 0.685, 0.0015], ["Se", "8c", 0.0726, 0.5844, 0.4069], ["Se", "8c", 0.0932, 0.6605, 0.7031], ["Se", "8c", 0.1232, 0.0047, 0.6411]], "relaxed_in": "r²SCAN+rVV10", "starting_structure": "a measured one from the Crystallography Open Database"}, "ground_state": {"method": "r²SCAN+rVV10", "program": "our DFT code", "energy_above_hull_meV_per_atom": 0, "magnetic_order": "none"}, "notes_on_the_results": {"notes": ["Aligned by the mean electrostatic potential, HSE06's valence-band top lies 0.20 eV below r²SCAN+rVV10's, and its conduction-band bottom 0.18 eV above r²SCAN+rVV10's, whose gap is 1.61 eV with the supercell's settings. These values leave out spin–orbit coupling, which narrows the ground state's gap by 0.13 eV. Unless it is said below, a deep level stays put while those edges move, so its depth changes by that edge's shift.", "At a charge of +1, it has 7 Se at 2.79 to 2.92 Å and 1 Ge at 3.55 Å, where La had 8 Se at 3.08 to 3.34 Å and 1 Ge at 3.64 Å (of which 1 Se is now 3.66 Å away). At a charge of 0, with one unpaired electron and 64% of the atoms' spin on one Zr, it has 7 Se at 2.77 to 2.99 Å and 1 Ge at 3.53 Å, where La had 8 Se at 3.08 to 3.34 Å and 1 Ge at 3.64 Å (of which 1 Se is now 3.66 Å away). At a charge of −1, it has 7 Se at 2.54 to 3.05 Å and 1 Ge at 3.69 Å, where La had 8 Se at 3.08 to 3.34 Å and 1 Ge at 3.64 Å (of which 1 Se is now 3.78 Å away), and lies 0.3 Å off the site, and one Se atom has moved 0.9 Å off its site.", "At a charge of 0 the defect can capture a hole from the valence-band top, which frees 1.44 eV. The atoms then move, by 3.4 amu^½ Å in mass-weighted distance, and give 0.20 eV to phonons, so the emission peaks at 1.24 eV. Of that relaxation, 0.10 eV is the correction for the cell's size, mostly for the ions' polarisation beyond it. The motion and its forces are only those within the cell. By the forces that set off that motion, the phonons' mean energy is 19 meV, and so the Huang–Rhys factor is 11. That makes the band 0.14 eV wide at half its height in the cold, and 0.25 eV at 300 K. The two states' parabolas cross 1.9 eV up, which is the classical barrier to capture without light. Any error in HSE06's gap passes into these energies. Stiff modes rule the phonons' mean energy, so the Huang–Rhys factor is a lower bound. In our tests in GaN, this method's emission peaks were 0.15 to 0.9 eV too low.", "With the Fermi level less than 0.11 eV above the valence-band top its energy is below zero, so it would form until it had pushed the Fermi level back.", "The charge 0 is stable by only 0.06 eV, which is within this method's error, so it may not be stable at all. Only the nearest neighbours are listed, so longer bonds may be left out.", "The remaining notes are on the crystal's structure and ground state.", "The ground state's band edges weren't searched for again with spin–orbit coupling, so its gap with that may be too wide."], "on_the_method": {"known_error": "Twenty donors' levels were 0.15 eV from measured ones on average, but the seven deeper than 0.1 eV were 0.4 off and the worst 1.4; formation energies were 0.5 eV off for Schottky and Frenkel pairs, nearly all in halides, and a like calculation of neutral oxygen vacancies was 0.8 eV off."}}, "run_times": {"this_property": ["Our DFT code, r²SCAN single point (56 atoms, 6 k-points): 1.7 min on 4 vCPUs (Intel Xeon).", "Our DFT code, r²SCAN single point (56 atoms, 30 k-points): 59 s on 16 vCPUs (Intel Xeon).", "Our DFT code, r²SCAN single point with band energies, 5 runs (56 atoms): from 33 s (6 k-points, bands at 23 k-points) to 1.8 min (6 k-points, bands at 42 k-points) on 16 vCPUs, summing to 4.8 min.", "Our DFT code, HSE06 single point with band energies (56 atoms, 4 k-points, bands at 3 k-points): 17 min on 32 vCPUs (Intel Xeon).", "Our DFT code, r²SCAN DFPT Γ-point phonons, permittivity and Born charges with their ground state (56 atoms, 12 k-points, further k-points of its own for the field's response): 16 min on 16 vCPUs (Intel Xeon).", "pydefect, finite-size charge corrections, 19 runs: 2 to 4 s each on 4 vCPUs, summing to 47 s.", "Its runs, timed or not, include those on the perfect crystal, and any on an element, but not those behind its hull of competing phases."]}}